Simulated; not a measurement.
{"formula": "Ba2MnTaO6", "space_group": "I4/mmm", "property": "magnetic ground state among collinear orders", "method": {"name": "r²SCAN+U (U = 1.7 eV on Mn)", "program": "dft", "known_error": "On oxides and halides with a U in our tests, it told rightly whether a magnet has a net moment or is an antiferromagnet in 158 of 184, missed measured ordered moments by 0.3 μB on average, and gave an order to 10 of 11 that really have none. Its competing phases and elements may have used one too. Put on one zero, their energies agreed within 0.13 meV per atom in nine of ten, but about one magnetic run in fifty ended in another state."}, "notes": ["The moments are spins alone, and a site's is that within a sphere whose radius is about 0.4 of its atom's shortest bond.", "A label such as O1 counts that element's sites, in the structure's order.", "The values with spin–orbit coupling rest on a further run, with no atom moved and the spins started along c. All the others leave it out.", "In our tests on oxides, the gap in r²SCAN with a U missed measured ones by 0.5 eV on average, and was about as often too wide as too narrow."], "caution": "Some of these results are doubtful; see the notes after them.", "values": {"magnetic_order": "antiferromagnetic", "kind_of_order_is_decided_in_this_method": true, "net_moment_μB_per_formula_unit": 0.0, "site_moments_μB": {"Mn": [3.34, -3.34], "O1": [0.05, -0.05]}, "with_spin_orbit": {"sizes_of_spin_moments_μB": {"Mn": 3.34}}, "without_it_on_the_same_k_points": {"sizes_of_spin_moments_μB": {"Mn": 3.34}}, "list_of_orders": [{"order": "the ground state's order (spins opposed in all of the Mn–Mn pairs at 5.59 Å and half at 5.85 Å)", "energy_meV_per_magnetic_atom": -8.7}, {"order": "spins opposed in half of the Mn–Mn pairs at 5.59 Å and half at 5.85 Å", "energy_meV_per_magnetic_atom": -7.0}, {"order": "spins opposed in none of the Mn–Mn pairs at 5.59 Å and all at 5.85 Å", "energy_meV_per_magnetic_atom": -3.3}, {"order": "parallel spins", "energy_meV_per_magnetic_atom": 0}]}, "structure": {"cell": {"a": 5.592, "c": 8.615}, "sites": [["Ba", "4d", 0, 0.5, 0.25], ["Mn", "2a", 0, 0, 0], ["Ta", "2b", 0, 0, 0.5], ["O", "4e", 0, 0, 0.2712], ["O", "8h", 0.2462, 0.2462, 0]], "relaxed_in": "r²SCAN+U (U = 1.7 eV on Mn)", "starting_structure": "a calculated one from the Materials Project"}, "ground_state": {"method": "r²SCAN+U", "program": "dft", "energy_above_hull_meV_per_atom": 2}, "notes_on_the_results": {"notes": ["By their coarse meshes of k-points, the list's energies can be several meV off.", "Spins are opposed in all of the Mn–Mn pairs at 5.59 Å and in half at 5.85 Å. The spins form alternating (110) layers, 4.0 Å apart.", "This is the lowest state found from four collinear starts. The list's distances and energies, per Mn, are from rougher runs with fewer k-points, on the structure relaxed from parallel spins. With the full k-points, and relaxed only where that promised a gain, this state lies 8.5 meV per Mn below parallel spins. Relaxing this order promised next to no gain, so its structure is the one to which the parallel start relaxed. In rougher runs, whose k-points may differ, another magnetic order has nearly the lowest one's energy, and a gap in r²SCAN+U that is about 0.8 eV wider.", "The electrons with a U may settle in several states, and this is the lowest that a search found in this cell."]}}